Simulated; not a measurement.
{"formula": "Zr11Os4", "space_group": "Fm-3m", "property": "magnetic moments under pressure", "method": {"name": "r²SCAN, from cells of slightly less and more volume with the shape and atoms relaxed, at 0 K", "program": "dft", "known_error": "In our tests of r²SCAN on three strongly magnetic metals, the net moment's fall with pressure was within 12% of the measured one in two of them, but three times too small in YFe₂, and in 29 crystals whose d ln m/d ln V was 1 or more, another meta-GGA found no magnetic order in half, and typically differed by a factor of two in the rest."}, "notes": ["The values leave out spin–orbit coupling."], "caution": "The crystal's structure or ground state is in some doubt; see the notes after the results.", "values": {"log_moment_slope_with_log_volume": null, "hydrostatic_bulk_modulus_GPa": 143}, "structure": {"cell": {"a": 13.474}, "sites": [["Zr", "24e", 0.2, 0, 0], ["Zr", "32f", 0.163, 0.163, 0.163], ["Zr", "32f", 0.3833, 0.3833, 0.3833], ["Os", "4a", 0, 0, 0], ["Os", "4b", 0.5, 0.5, 0.5], ["Os", "24d", 0, 0.25, 0.25]], "relaxed_in": "r²SCAN", "starting_structure": "a calculated one from the Materials Project"}, "ground_state": {"method": "r²SCAN", "program": "dft", "energy_above_hull_meV_per_atom": 6, "magnetic_order": "ferrimagnetic", "kind_of_order_is_decided_in_this_method": false}, "notes_on_the_results": {"notes": ["With 2% less and more volume (steps of 0.02 in ln V), and the shape and atoms relaxed, in the same magnetic order, the pressure changes by +2.96 and −2.74 GPa, which is a bulk modulus of 143 GPa.", "The moments are lost when squeezed, so no slope is given. From the squeezed cell to the stretched one, the integral of the spin density's size is 0.000, 0.094 and 0.131 μB per atom.", "The remaining notes are on the crystal's structure and ground state.", "The magnetic order is undecided, since the lowest states are too close to rank with confidence. DFT often gives a metal weak moments that the real one lacks, so this one's may not be real."]}, "run_times": {"this_property": ["r²SCAN relaxation in a fixed cell, 4 runs (30 atoms, 6×6×6 k-mesh, spin-polarised, 3 steps): 1.8 to 3.0 min each on 16 vCPUs (AMD EPYC), summing to 9.7 min."]}}